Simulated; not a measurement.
{"formula": "SrHgZnF6", "space_group": "P-31c", "property": "Bader charges", "method": {"name": "r²SCAN, with Bader's analysis of the density", "program": "our DFT code", "known_error": "In our tests on over 100 crystals, our DFT code's and VASP's mean charges of an element differed by 0.01 e in the median, and by about 0.3 e at most, in perchlorates, where our DFT code's match a calculation with all the electrons."}, "notes": ["A Bader charge is not an oxidation state: in a salt it's usually smaller, and in an alloy it also counts how the atoms share the space.", "Our own script averages the atoms' charges, and gives any maximum of the density on a bond between two like atoms of a non-metal or metalloid to those atoms.", "The values leave out spin–orbit coupling.", "The remaining notes are on the crystal's structure and ground state.", "The gap of a halide in r²SCAN is typically 25 to 35% too narrow, by our tests."], "structure": {"cell": {"a": 5.681, "c": 10.123}, "sites": [["Sr", "2b", 0, 0, 0], ["Hg", "2c", "1/3", "2/3", 0.25], ["Zn", "2d", "2/3", "1/3", 0.25], ["F", "12i", 0.0364, 0.3687, 0.6382]], "relaxed_in": "r²SCAN", "starting_structure": "a calculated one from the Alexandria database"}, "values": {"mean_charges_e": {"Sr": 1.75, "Hg": 1.32, "Zn": 1.51, "F": -0.76}, "mean_basin_volumes_Å3": {"Sr": 17.9, "Hg": 18.9, "Zn": 8.5, "F": 16.0}}, "ground_state": {"method": "r²SCAN", "program": "our DFT code", "energy_above_hull_meV_per_atom": 54, "magnetic_order": "none"}, "run_times": {"this_property": ["Our DFT code, r²SCAN single point with Bader charges (18 atoms, 196 k-points): 14 s on 4 vCPUs (Intel Xeon)."]}}